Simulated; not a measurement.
{"formula": "MnNbRhSe4", "space_group": "Cm", "property": "orbital make-up of the electronic states", "method": {"name": "r²SCAN, with Löwdin's projections of the states", "program": "our DFT code", "known_error": "In our tests on 61 crystals, our DFT code and VASP agreed within 0.05 eV on a centre and 1 point on a share nine times in ten, but another choice of orbitals often changes a share by 10 to 60% of itself, and typically moves a centre by 0.1 eV, or by 0.3 for an early metal's d and 0.7 for a metal's p."}, "notes": ["Our DFT code projects the states on free atoms' orbitals, made orthogonal by Löwdin's method, and our own script averages over energy, so counts and shares are approximate.", "A shell's centre is the mean energy of the middle 80% of its filled states, over all its element's atoms, and its marks are the means around their 10% and 90% points. Its count includes its share of the bonds, so a formally empty shell has one too.", "Energies are from the Fermi level, and states are counted down to −12 eV, or −17 for Nb 4d and Se 4p. A shell may have gaps between its marks, so its centre is a mean and needn't be a level. Weight in a distant band can pull a mark far out, and the centre too.", "Densities of states are of both spins, and are converged to about 5%, except beside narrow peaks and in dips. Those at the Fermi level are averaged over about 0.1 eV, so beside a steep edge they take in its tail.", "The rest of the states lies in shells that aren't named, such as most elements' outer s, or in no orbital, as between the atoms. Most metals' empty p shells aren't projected on, so their neighbours' counts and shares take in part of that weight.", "These states are calculated without spin–orbit coupling, which would split Se 4p.", "The remaining notes are on the crystal's structure and ground state.", "Without a U, r²SCAN can turn an insulating sulfide or selenide with moments into a metal, as r²SCAN did GaV₄S₈ in our tests, though most such metals had no gap in HSE06 either.", "r²SCAN can give a metal moments that are too large, or that the real one lacks, and can choose the wrong order."], "caution": "The crystal's structure or ground state is in some doubt; see the notes after the results.", "structure": {"cell": {"a": 14.456, "b": 3.524, "c": 6.658, "beta": 121.27}, "sites": [["Mn", "2a", 0, 0, 0], ["Rh", "2a", 0.2249, 0, 0.3421], ["Nb", "2a", 0.7442, 0, 0.7038], ["Se", "2a", 0.0957, 0, 0.4897], ["Se", "2a", 0.3682, 0, 0.0306], ["Se", "2a", 0.64, 0, 1.0103], ["Se", "2a", 0.8618, 0, 0.5304]], "relaxed_in": "r²SCAN", "starting_structure": "a calculated one from the Open Quantum Materials Database"}, "values": {"filled_shells": {"Mn 3d": {"electrons_per_atom": 5.4, "centre_eV": -3.46, "lower_mark_eV": -4.9, "upper_mark_eV": -1.6}, "Rh 4d": {"electrons_per_atom": 8.1, "centre_eV": -2.88, "lower_mark_eV": -5.3, "upper_mark_eV": -0.7}, "Nb 4d": {"electrons_per_atom": 4.1, "centre_eV": -3.37, "lower_mark_eV": null, "upper_mark_eV": -0.8}, "Se 4p": {"electrons_per_atom": 4.5, "centre_eV": -3.75, "lower_mark_eV": -5.8, "upper_mark_eV": -1.3}}, "states_at_the_fermi_level_per_eV_per_atom": 0.26, "mean_states_per_eV_per_atom_in_ranges_from_the_fermi_level": {"−1.5 to 0 eV": 0.52, "−0.3 to 0 eV": 0.31, "0 to 0.3 eV": 0.22, "0 to 1.5 eV": 0.5}, "shares_at_the_fermi_level_percent": {"Nb 4d": 37, "Se 4p": 29, "Rh 4d": 21, "Mn 3d": 7, "the rest": 6}, "states_at_the_fermi_level_per_eV_per_atom_of_its_element": {"Mn 3d": 0.13, "Rh 4d": 0.39, "Nb 4d": 0.68, "Se 4p": 0.13}}, "ground_state": {"method": "r²SCAN", "program": "our DFT code", "energy_above_hull_meV_per_atom": 84, "magnetic_order": "antiferromagnetic"}, "notes_on_the_results": {"notes": ["Part of Nb 4d lies far down, among the s bands, which pull its lower mark down to −8.5 eV, so that isn't given as a value.", "Within 1.5 eV of the Fermi level the density of states, per eV and atom and averaged over about 0.1 eV, is highest (0.79) at +1.20 eV. Within 1.5 eV of the Fermi level it is lowest (0.21) at +0.20 eV.", "The remaining notes are on the crystal's structure and ground state.", "The crystal's relaxation moved far from the starting structure."]}, "run_times": {"this_property": ["Our DFT code, r²SCAN single point with density of states (14 atoms, 6×6×6 k-mesh, 1,452-point k-mesh for the density of states, spin-polarised): 6.2 min on 16 vCPUs (AMD EPYC)."]}}